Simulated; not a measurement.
{"formula": "NaCeSn2Cl8", "space_group": "P-1", "property": "Mössbauer parameters", "of": {"nucleus": "119Sn"}, "method": {"name": "r²SCAN", "program": "dft", "known_error": "In our tests its isomer shifts missed 27 measured ones by 0.12 mm/s on average, and its splittings were typically a quarter off, and too large for tin(II)."}, "notes": ["The parameters are for atoms at rest. Velocities are for the γ ray of 23.87 keV. They are calculated without the U, on the structure and in the magnetic order that r²SCAN+U gave. The splitting has the sign of eQVzz, for the excited level's tabulated quadrupole moment Q of −132 mb (Stone, IAEA, INDC(NDS)-0833, 2021).", "The hyperfine field rests on the calculated magnetic order, leaves out its orbital and dipolar parts, and isn't given as a value. At Sb in Pd₂MnSb it was 15% too large (Phys. Rev. C 13, OSTI 7362589).", "The isomer shift is against CaSnO₃ or SnO₂, from the density at the nucleus by a straight line that is fitted to the measured shifts of 27 sites. How well it ranks similar crystals hasn't been tested.", "Spin–orbit coupling is left out, which can move the gradients at and beside Ce and Sn. In our tests it moved some heavy elements' by next to nothing, and Bi's in Bi₂Se₃ by over half.", "The gradients are those of the magnetic state, whose order, uneven filling of the orbitals or slight distortion can give a site a gradient or an asymmetry that the structure's symmetry forbids.", "The remaining notes are on the crystal's structure and ground state.", "In our tests on UO₂, CeO₂ and CeF₃, the gap in r²SCAN+U was about 1 to 3 eV too narrow (against the measured gaps in Chen and Kaltsoyannis, J. Phys. Chem. C 126, 11426, 2022; Lukens et al., Chemical Science, 2023; and Itoh et al., Journal of Luminescence, 2009).", "r²SCAN+U can choose the wrong magnetic order, or give one to a crystal that really has none."], "caution": "The crystal's structure or ground state is in some doubt; see the notes after the results.", "structure": {"cell": {"a": 6.248, "b": 6.667, "c": 8.771, "alpha": 90.06, "beta": 88.71, "gamma": 89.62}, "sites": [["Na", "1a", 0, 0, 0], ["Ce", "1b", 0, 0, 0.5], ["Sn", "2i", 0.4875, 0.5026, 0.7619], ["Cl", "2i", 0.2071, 0.8132, 0.253], ["Cl", "2i", 0.2575, 0.8771, 0.738], ["Cl", "2i", 0.2517, 0.338, 0.4597], ["Cl", "2i", 0.2757, 0.333, 0.04]], "relaxed_in": "r²SCAN+U (U = 1 eV on Ce)", "starting_structure": "a calculated one from the Alexandria database"}, "values": {"sites": {"Sn": {"isomer_shift_mm_per_s": 4.12, "quadrupole_splitting_mm_per_s": 0.9, "Vzz_1e21_V_per_m2": -10.8, "asymmetry": 0.16, "Vzz_axis": "towards a neighbouring Cl", "contact_hyperfine_field_T": null}}}, "ground_state": {"method": "r²SCAN+U", "program": "dft", "energy_above_hull_meV_per_atom": 51, "magnetic_order": "ferromagnetic", "kind_of_order_is_decided_in_this_method": false}, "notes_on_the_results": {"notes": ["At Sn the calculation gives a contact hyperfine field of −1.2 T, counted as positive along the crystal's net spin moment.", "By Löwdin's projections, Sn's valence shell holds 1.92 s and 1.31 p electrons, of which the p orbital along the axis of Vzz holds 0.48 electrons, and the two across it 0.42 each on average. These counts move charge from anions to cations, so they compare only between sites with like neighbours, and to about 0.03 electron. In our tests an imbalance of under 0.2 electron followed the gradient poorly. In a few test crystals an s electron was worth about +3.6 mm/s of shift, and a p electron −0.4.", "The remaining notes are on the crystal's structure and ground state.", "The magnetic order is undecided, since the lowest states are too close to rank with confidence.", "The electrons with a U may settle in several states, and this is the lowest that a search found in this cell."]}, "run_times": {"this_property": ["r²SCAN single point (12 atoms, 24 k-points, spin-polarised): 34 s on 4 vCPUs (Intel Xeon).", "r²SCAN single point, 2 runs (12 atoms, 108 k-points, spin-polarised): 52 to 75 s each on 16 vCPUs (Intel Xeon).", "r²SCAN single point with electric field gradients (12 atoms, 108 k-points, spin-polarised): 95 s on 16 vCPUs (Intel Xeon).", "Together these used 61 vCPU-minutes."]}}